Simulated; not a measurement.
{"formula": "Cs2NaLi3As2", "space_group": "Pm", "property": "Bader charges", "method": {"name": "r²SCAN+rVV10, with Bader's analysis of the density", "program": "our DFT code", "known_error": "In our tests on over 100 crystals, our DFT code's and VASP's mean charges of an element differed by 0.01 e in the median, and by about 0.3 e at most, in perchlorates, where our DFT code's match a calculation with all the electrons."}, "notes": ["A Bader charge is not an oxidation state: in a salt it's usually smaller, and in an alloy it also counts how the atoms share the space.", "Our own script averages the atoms' charges, and gives any maximum of the density on a bond between two like atoms of a non-metal or metalloid to those atoms."], "caution": "The crystal's structure or ground state is in some doubt; see the notes after the results.", "values": {"mean_charges_e": {"Cs": 0.65, "Na": 0.76, "Li": 0.85, "As": -2.31}, "mean_basin_volumes_Å3": {"Cs": 43.4, "Na": 10.6, "Li": 4.3, "As": 57.1}}, "structure": {"cell": {"a": 6.803, "b": 4.612, "c": 7.158, "beta": 91.1}, "sites": [["Cs", "1a", 0, 0, 0], ["Cs", "1b", 0.1928, 0.5, 0.4687], ["Na", "1a", 0.4798, 0, 0.7888], ["Li", "1a", 0.5384, 0, 0.1858], ["Li", "1b", 0.6843, 0.5, 0.3201], ["Li", "1b", 0.6988, 0.5, 0.6922], ["As", "1a", 0.7557, 0, 0.4941], ["As", "1b", 0.4801, 0.5, 0.0139]], "relaxed_in": "r²SCAN+rVV10", "starting_structure": "a calculated one from the Open Quantum Materials Database"}, "ground_state": {"method": "r²SCAN+rVV10", "program": "our DFT code", "energy_above_hull_meV_per_atom": 28, "magnetic_order": "none"}, "notes_on_the_results": {"notes": ["The remaining notes are on the crystal's structure and ground state.", "At its size, the gap in r²SCAN+rVV10 is typically 20 to 40% too narrow, by our tests, and can be under half the real one."]}, "run_times": {"this_property": ["Our DFT code, r²SCAN+rVV10 single point with Bader charges (8 atoms, 180 k-points): 58 s on 4 vCPUs (Intel Xeon)."]}}